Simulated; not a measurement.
{"formula": "TiPdCuAl", "space_group": "F-43m", "property": "optical response and colour of a metal", "method": {"name": "r²SCAN", "program": "dft", "known_error": "In our tests on 21 metals, its reflectance near 633 nm missed the measured one by 4 percentage points in the median, but by 19 to 28 in copper, TiN and AuAl₂, and in an earlier test by 38 in VN."}, "notes": ["The spectrum is that of independent particles, without local fields or spin–orbit coupling. The free electrons' damping isn't calculated, but taken as 0.1 eV. The transitions between bands are smeared by 0.1 eV, and their lifetimes, which would smooth peaks and dips, are left out.", "A reflectance is a flat surface's at normal incidence, and the colour is that of its mirror reflection in daylight. They and ε are means over polarisations. The film is free-standing and has that mean ε, and the sunlight is AM1.5G. The sphere is far smaller than the wavelength, and a value for a range is a mean over photon energy. The dip is the lowest clear local minimum from 390 to 750 nm, and its place is only rough.", "r²SCAN puts the filled d bands of Cu too high, so any transitions from them begin too low, in a true metal by some tenths of an eV.", "The lowest plasmon is taken as the first energy at which ε₁ rises through zero with an ε₂ under 2, or under 5 if that zero is sharp. The strongest peak of energy loss can lie far higher. Over 8 eV ε₁ often grazes zero, so the plasmon can be many eV wide, and another zero could have counted. Its energy hasn't been tested against measurement."], "structure": {"cell": {"a": 6.106}, "sites": [["Ti", "4a", 0, 0, 0], ["Pd", "4c", 0.25, 0.25, 0.25], ["Cu", "4d", 0.75, 0.75, 0.75], ["Al", "4b", 0.5, 0.5, 0.5]], "relaxed_in": "r²SCAN", "starting_structure": "a calculated one from the Alexandria database"}, "values": {"unscreened_plasma_energy_of_free_electrons_eV": 3.32, "lowest_plasmon_eV": 15.61, "interband_onset_eV": 0.43, "reflectance_percent": {"450 nm": 42, "550 nm": 41, "633 nm": 48, "650 nm": 48}, "permittivity_at_633_nm": {"ε1": 1.7, "ε2": 16}, "dip_in_reflectance": {"wavelength_nm": 420, "reflectance_percent": 37}, "interband_ε2": {"0.5 eV": 4.7, "0.75 eV": 38, "1 eV": 47, "1.25 eV": 34, "1.5 eV": 21, "2 eV": 15, "3 eV": 11, "5 eV": 13}, "colour_CIELAB": {"L*": 71, "a*": 5, "b*": 3, "C*": 6}, "sunlight_absorbed_by_an_opaque_piece_percent": 48, "daylight_through_a_10_nm_film_percent": 34, "absorption_of_a_small_sphere_in_water_um2_per_um3": {"400 to 700 nm": 15, "700 to 1350 nm": 5.6}, "mean_interband_ε2_from_800_to_2500_nm": 33}, "ground_state": {"method": "r²SCAN", "program": "dft", "energy_above_hull_meV_per_atom": 0, "magnetic_order": "none"}, "notes_on_the_results": {"notes": ["The mean ε₁ first rises through zero at 0.45 eV, but with an ε₂ of 13 that is too damped to count as a plasmon. The lowest zero that is sharp, or has little loss, is the plasmon at 15.61 eV.", "Up to 8 eV, the mean ε₂ of the transitions between bands has local peaks of 48 at 1.0 eV, 17 at 3.4 eV and 17 at 4.4 eV. It first reaches 1 at 0.43 eV. A clear window, in which it stays under 1 just above the plasmon, is looked for only where the plasmon lies under 5 eV.", "Between 0.5 and 5 eV, a small sphere of it in water absorbs with its most prominent peak at 2.84 eV, where its cross-section for each volume is 18 μm² per μm³ and ε is 4.2 + 11i. By 5 eV that cross-section has risen further, to 41. The sphere's plasmon needs ε₁ near −3.5 and a small ε₂."]}, "run_times": {"this_property": ["r²SCAN single point with independent-particle optics (4 atoms, 1,024 k-points, 29 empty bands, k·p interpolation between the k-points): 61 s on 4 vCPUs (AMD EPYC)."]}}